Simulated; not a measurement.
{"formula": "Lu2TiO5", "space_group": "Pnma", "property": "elastic stiffness", "method": {"name": "r²SCAN, from the stresses under strains of about 1% with the atoms relaxed, at 0 K", "program": "dft", "known_error": "In our tests of r²SCAN on semiconductors and insulators without moments, the bulk modulus was typically 6% from the measured one (167 crystals), and the shear modulus 4%, mostly too high (57)."}, "notes": ["The constants are the independent ones, in Voigt's notation, with x along a and y in the plane of a and b.", "The first three moduli are a polycrystal's, as Hill's means of Reuss's and Voigt's bounds, and they give the sound speeds and the Debye temperature. The hydrostatic bulk modulus is a single crystal's, in the limit of zero pressure. The minimum conductivity is Cahill's estimate of what vibrations alone would carry in the same solid fully disordered, at high temperature, and isn't the crystal's.", "An elastically stable crystal can still have unstable vibrations.", "The remaining notes are on the crystal's structure and ground state.", "In a wide-gap oxide of Ti, V, Nb, Ta, Mo or W, the gap in r²SCAN is typically 0 to 15% below the measured edge of absorption, by our tests."], "caution": "The crystal's structure or ground state is in some doubt; see the notes after the results.", "values": {"bulk_modulus_GPa": 156, "shear_modulus_GPa": 75.3, "young_modulus_GPa": 195, "poisson_ratio": 0.29, "elastically_stable": true, "elastic_constants_GPa": {"C11": 236, "C12": 99.5, "C13": 99.8, "C22": 261, "C23": 129, "C33": 261, "C44": 112, "C55": 59.4, "C66": 71.0}, "density_g_per_cm3": 7.76, "hydrostatic_bulk_modulus_GPa": 156, "bulk_modulus_bounds_GPa": [156, 157], "shear_modulus_bounds_GPa": [73.4, 77.1], "universal_anisotropy_index": 0.26, "bulk_over_shear_modulus": 2.08, "young_moduli_along_x_y_z_GPa": [185, 184, 184], "linear_compressibilities_along_x_y_z_per_TPa": [2.64, 1.89, 1.88], "longitudinal_sound_speed_km_per_s": 5.75, "transverse_sound_speed_km_per_s": 3.11, "mean_sound_speed_km_per_s": 3.48, "debye_temperature_K": 443, "minimum_lattice_thermal_conductivity_W_per_m_K": 1.2}, "structure": {"cell": {"a": 10.167, "b": 3.612, "c": 11.136}, "sites": [["Lu", "4c", 0.1203, 0.25, 0.2249], ["Lu", "4c", 0.1354, 0.25, 0.556], ["Ti", "4c", 0.1692, 0.25, 0.883], ["O", "4c", 0.2246, 0.25, 0.0458], ["O", "4c", 0.2504, 0.25, 0.7295], ["O", "4c", 0.2635, 0.25, 0.3856], ["O", "4c", 0.4947, 0.25, 0.106], ["O", "4c", 0.4991, 0.25, 0.6523]], "relaxed_in": "r²SCAN", "starting_structure": "a calculated one from the Materials Project"}, "ground_state": {"method": "r²SCAN", "program": "dft", "energy_above_hull_meV_per_atom": 0, "magnetic_order": "none"}, "notes_on_the_results": {"notes": ["The remaining notes are on the crystal's structure and ground state.", "Only estimates put some other structures of this formula higher, so one may still be lower. They rest partly on a stored DFT result in the DFT code's r²SCAN+rVV10, shifted by a fit to the scale of the DFT code's r²SCAN, and partly on a structure that a learned potential relaxed, and DFT didn't."]}, "run_times": {"this_property": ["r²SCAN relaxation in a fixed cell for the elastic constants, 7 runs (32 atoms, 60 k-points): from 13 s (1 step) to 45 s (5 steps) on 16 vCPUs (AMD EPYC), summing to 4.2 min."]}}